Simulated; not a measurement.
{"formula": "Mn8Ru", "space_group": "I4/mmm", "property": "plasma frequency and Fermi velocity", "method": {"name": "r²SCAN", "program": "The DFT code and BoltzTraP2 26.3.1", "known_error": "In our tests on 28 metals, its plasma frequencies missed the measured ones by 13% in the median and were mostly too high, most of all in the magnets Fe and FeSn, at 1.7 and 2.6 times the measured."}, "notes": ["BoltzTraP2 interpolated the bands from 997 irreducible k-points. The sums over the Fermi surface are at 300 K, without spin–orbit coupling. The plasma frequency is Drude's, unscreened. All electrons are taken to have one mean free path λ, which isn't calculated. Correlations that make electrons heavier are left out.", "These are the figures of the magnetic order that is given, and can change much with that order.", "The remaining notes are on the crystal's structure and ground state.", "r²SCAN can give a metal moments that are too large, or that the real one lacks, and can choose the wrong order.", "r²SCAN's large moments on Mn made several metals' volumes over 5% too large in our tests."], "structure": {"cell": {"a": 8.001, "c": 3.906}, "sites": [["Mn", "8h", 0.3348, 0.3348, 0], ["Mn", "8i", 0.33, 0, 0], ["Ru", "2a", 0, 0, 0]], "relaxed_in": "r²SCAN", "starting_structure": "a calculated one from the Alexandria database"}, "values": {"plasma_frequency_eV": 2.46, "rms_fermi_velocity_1e5_m_per_s": 2.41, "resistivity_times_mean_free_path_1e-16_ohm_m2": 22.6, "lowest_plasma_frequency_eV": 1.7, "highest_plasma_frequency_eV": 3.53, "resistivity_times_mean_free_path_along_best_axis_1e-16_ohm_m2": 12.0, "resistivity_times_mean_free_path_along_worst_axis_1e-16_ohm_m2": 40.5, "spin_polarisation_of_current_percent": 42}, "ground_state": {"method": "r²SCAN", "program": "dft", "energy_above_hull_meV_per_atom": 7, "magnetic_order": "ferrimagnetic"}, "notes_on_the_results": {"notes": ["The plasma frequency is 1.70 eV in the ab plane and 3.53 along c, with a root mean square of 2.46.", "The resistivity times λ is 40.5 × 10⁻¹⁶ Ω m² in the ab plane and 12.0 along c, with a harmonic mean of 22.6.", "The mean plasma frequency is 2.08 eV for the majority spin and 1.33 eV for the minority spin, which add in squares. In these sums the two spins have 0.46 and 0.09 states per eV and atom, with root-mean-square velocities of 2.23 and 3.16 × 10⁵ m/s. With one relaxation time, the current's spin polarisation is 42%, in favour of the majority spin.", "The remaining notes are on the crystal's structure and ground state.", "Its opposed Mn moments are equal, as in an antiferromagnet, and it counts as ferrimagnetic only because no symmetry relates their sites."]}, "run_times": {"this_property": ["r²SCAN single point with band energies, 8 runs (9 atoms, 648 k-points, spin-polarised): from 11 s (bands at 78 k-points) to 61 s (bands at 320 k-points) on 16 vCPUs (AMD EPYC), summing to 3.5 min.", "BoltzTraP2, band interpolation and Boltzmann transport, 4 runs (9 atoms, 13 bands): from 5 s (78 irreducible k-points) to 12 s (997 irreducible k-points) on 4 vCPUs (AMD EPYC), summing to 28 s.", "Together these used 57 vCPU-minutes."]}}